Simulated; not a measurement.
{"formula": "K3HSe2O8", "space_group": "C2/c", "property": "infrared spectrum", "method": {"name": "r²SCAN, from the harmonic vibrations at Γ and the Born charges", "program": "dft", "known_error": "In our tests of r²SCAN on 200 measured infrared and Raman lines of 41 crystals, half of the frequencies were within 1.6% and nine in ten within 7%, soft ones worst, but no intensity was compared with a measurement."}, "notes": ["By symmetry, the optical modes are 19Ag + 20Bg, seen in Raman spectra alone; and 21Au + 21Bu, seen in infrared spectra alone.", "Only a few kinds of bond are examined in naming a mode's motion, so it may also stretch others.", "The lines are at their harmonic, transverse frequencies, and a negative one is imaginary. Stability away from Γ wasn't calculated. Intensities are areas, averaged over directions and for a mole of the formula as it's written. A relative one has the largest as 100, and is null where symmetry forbids the line. Brackets give the direction of the field that is absorbed. Only the main shares of the kinetic energy are given.", "The remaining notes are on the crystal's structure and ground state.", "The gap in r²SCAN is typically 20 to 30% too narrow, by our tests."], "caution": "Some of these results are doubtful; see the notes after them.", "values": {"infrared_active_lines": 42, "strongest_line_cm-1": null, "as_calculated_for_the_unstable_structure": {"strongest_line_cm-1": null, "its_intensity_km_per_mol": null, "total_intensity_km_per_mol": 11190, "highest_polar_longitudinal_frequency_cm-1": 1616, "lines": [{"frequency_cm-1": -613, "symmetry": "Bu (⊥ b)", "relative_intensity": 100, "raman_active": false, "kinetic_energy": "H 70%, O 17%", "motion": "stretches O–H antisymmetrically"}, {"frequency_cm-1": -565, "symmetry": "Au (∥ b)", "relative_intensity": 75, "raman_active": false, "kinetic_energy": "H 63%, O 21%, Se 16%", "motion": "stretches O–H antisymmetrically"}, {"frequency_cm-1": 54, "symmetry": "Bg", "relative_intensity": null, "raman_active": true, "kinetic_energy": "O 97%", "motion": "turns HSe₂O₈ groups"}, {"frequency_cm-1": 58, "symmetry": "Bu (⊥ b)", "relative_intensity": 0, "raman_active": false, "kinetic_energy": "O 45%, Se 45%", "motion": "shifts HSe₂O₈ groups"}, {"frequency_cm-1": 60, "symmetry": "Ag", "relative_intensity": null, "raman_active": true, "kinetic_energy": "O 51%, Se 37%", "motion": "turns HSe₂O₈ groups"}, {"frequency_cm-1": 61, "symmetry": "Au (∥ b)", "relative_intensity": 0, "raman_active": false, "kinetic_energy": "O 51%, Se 43%", "motion": "shifts HSe₂O₈ groups"}, {"frequency_cm-1": 64, "symmetry": "Bg", "relative_intensity": null, "raman_active": true, "kinetic_energy": "K 40%, O 40%, Se 19%"}, {"frequency_cm-1": 70, "symmetry": "Au (∥ b)", "relative_intensity": 0, "raman_active": false, "kinetic_energy": "O 82%", "motion": "bends HSe₂O₈ groups"}, {"frequency_cm-1": 76, "symmetry": "Ag", "relative_intensity": null, "raman_active": true, "kinetic_energy": "K 60%, O 21%, Se 20%"}, {"frequency_cm-1": 77, "symmetry": "Bg", "relative_intensity": null, "raman_active": true, "kinetic_energy": "Se 43%, O 37%, K 21%", "motion": "turns HSe₂O₈ groups"}, {"frequency_cm-1": 80, "symmetry": "Ag", "relative_intensity": null, "raman_active": true, "kinetic_energy": "O 53%, K 26%, Se 22%"}, {"frequency_cm-1": 80, "symmetry": "Au (∥ b)", "relative_intensity": 0, "raman_active": false, "kinetic_energy": "K 74%, O 20%"}, {"frequency_cm-1": 84, "symmetry": "Bg", "relative_intensity": null, "raman_active": true, "kinetic_energy": "O 40%, K 31%, Se 29%", "motion": "turns HSe₂O₈ groups"}, {"frequency_cm-1": 91, "symmetry": "Ag", "relative_intensity": null, "raman_active": true, "kinetic_energy": "O 74%, K 24%", "motion": "turns HSe₂O₈ groups"}, {"frequency_cm-1": 93, "symmetry": "Au (∥ b)", "relative_intensity": 0, "raman_active": false, "kinetic_energy": "O 41%, Se 34%, K 24%", "motion": "shifts HSe₂O₈ groups"}, {"frequency_cm-1": 94, "symmetry": "Bu (⊥ b)", "relative_intensity": 0, "raman_active": false, "kinetic_energy": "O 67%, K 31%", "motion": "bends HSe₂O₈ groups"}, {"frequency_cm-1": 99, "symmetry": "Ag", "relative_intensity": null, "raman_active": true, "kinetic_energy": "O 46%, K 37%, Se 17%"}, {"frequency_cm-1": 103, "symmetry": "Au (∥ b)", "relative_intensity": 0, "raman_active": false, "kinetic_energy": "K 65%, O 23%"}, {"frequency_cm-1": 105, "symmetry": "Bu (⊥ b)", "relative_intensity": 2, "raman_active": false, "kinetic_energy": "K 87%"}, {"frequency_cm-1": 108, "symmetry": "Bu (⊥ b)", "relative_intensity": 0, "raman_active": false, "kinetic_energy": "O 56%, K 40%"}, {"frequency_cm-1": 109, "symmetry": "Bg", "relative_intensity": null, "raman_active": true, "kinetic_energy": "K 57%, O 33%"}, {"frequency_cm-1": 112, "symmetry": "Au (∥ b)", "relative_intensity": 1, "raman_active": false, "kinetic_energy": "K 61%, O 27%"}, {"frequency_cm-1": 114, "symmetry": "Ag", "relative_intensity": null, "raman_active": true, "kinetic_energy": "K 73%, O 24%"}, {"frequency_cm-1": 119, "symmetry": "Bg", "relative_intensity": null, "raman_active": true, "kinetic_energy": "K 78%"}, {"frequency_cm-1": 120, "symmetry": "Bu (⊥ b)", "relative_intensity": 3, "raman_active": false, "kinetic_energy": "K 59%, O 31%"}, {"frequency_cm-1": 122, "symmetry": "Ag", "relative_intensity": null, "raman_active": true, "kinetic_energy": "K 67%, O 17%, Se 16%"}, {"frequency_cm-1": 128, "symmetry": "Bu (⊥ b)", "relative_intensity": 0, "raman_active": false, "kinetic_energy": "O 64%, K 33%", "motion": "bends HSe₂O₈ groups"}, {"frequency_cm-1": 129, "symmetry": "Bu (⊥ b)", "relative_intensity": 1, "raman_active": false, "kinetic_energy": "O 68%, K 28%", "motion": "bends HSe₂O₈ groups"}, {"frequency_cm-1": 131, "symmetry": "Bg", "relative_intensity": null, "raman_active": true, "kinetic_energy": "K 75%, O 22%"}, {"frequency_cm-1": 132, "symmetry": "Au (∥ b)", "relative_intensity": 0, "raman_active": false, "kinetic_energy": "O 61%, K 35%", "motion": "bends HSe₂O₈ groups"}, {"frequency_cm-1": 133, "symmetry": "Ag", "relative_intensity": null, "raman_active": true, "kinetic_energy": "K 64%, Se 18%, O 18%"}, {"frequency_cm-1": 135, "symmetry": "Au (∥ b)", "relative_intensity": 0, "raman_active": false, "kinetic_energy": "K 53%, O 43%"}, {"frequency_cm-1": 136, "symmetry": "Bg", "relative_intensity": null, "raman_active": true, "kinetic_energy": "K 64%, O 21%, Se 15%"}, {"frequency_cm-1": 143, "symmetry": "Bu (⊥ b)", "relative_intensity": 3, "raman_active": false, "kinetic_energy": "K 79%"}, {"frequency_cm-1": 145, "symmetry": "Ag", "relative_intensity": null, "raman_active": true, "kinetic_energy": "K 35%, O 34%, Se 31%", "motion": "bends HSe₂O₈ groups"}, {"frequency_cm-1": 146, "symmetry": "Bg", "relative_intensity": null, "raman_active": true, "kinetic_energy": "K 38%, O 34%, Se 28%"}, {"frequency_cm-1": 149, "symmetry": "Au (∥ b)", "relative_intensity": 2, "raman_active": false, "kinetic_energy": "O 51%, K 44%"}, {"frequency_cm-1": 159, "symmetry": "Bg", "relative_intensity": null, "raman_active": true, "kinetic_energy": "K 90%"}, {"frequency_cm-1": 161, "symmetry": "Bu (⊥ b)", "relative_intensity": 0, "raman_active": false, "kinetic_energy": "K 75%, O 24%"}, {"frequency_cm-1": 240, "symmetry": "Bg", "relative_intensity": null, "raman_active": true, "kinetic_energy": "O 91%", "motion": "bends HSe₂O₈ groups"}, {"frequency_cm-1": 242, "symmetry": "Ag", "relative_intensity": null, "raman_active": true, "kinetic_energy": "O 92%", "motion": "bends HSe₂O₈ groups"}, {"frequency_cm-1": 321, "symmetry": "Ag", "relative_intensity": null, "raman_active": true, "kinetic_energy": "O 100%", "motion": "bends HSe₂O₈ groups"}, {"frequency_cm-1": 322, "symmetry": "Bg", "relative_intensity": null, "raman_active": true, "kinetic_energy": "O 100%", "motion": "bends HSe₂O₈ groups"}, {"frequency_cm-1": 324, "symmetry": "Bu (⊥ b)", "relative_intensity": 0, "raman_active": false, "kinetic_energy": "O 99%", "motion": "bends HSe₂O₈ groups"}, {"frequency_cm-1": 329, "symmetry": "Au (∥ b)", "relative_intensity": 0, "raman_active": false, "kinetic_energy": "O 98%", "motion": "bends HSe₂O₈ groups"}, {"frequency_cm-1": 332, "symmetry": "Bu (⊥ b)", "relative_intensity": 0, "raman_active": false, "kinetic_energy": "O 99%", "motion": "bends HSe₂O₈ groups"}, {"frequency_cm-1": 340, "symmetry": "Au (∥ b)", "relative_intensity": 0, "raman_active": false, "kinetic_energy": "O 99%", "motion": "bends HSe₂O₈ groups"}, {"frequency_cm-1": 362, "symmetry": "Ag", "relative_intensity": null, "raman_active": true, "kinetic_energy": "O 80%, Se 20%", "motion": "bends HSe₂O₈ groups"}, {"frequency_cm-1": 365, "symmetry": "Bg", "relative_intensity": null, "raman_active": true, "kinetic_energy": "O 81%, Se 19%", "motion": "bends HSe₂O₈ groups"}, {"frequency_cm-1": 389, "symmetry": "Bu (⊥ b)", "relative_intensity": 3, "raman_active": false, "kinetic_energy": "O 75%, Se 24%", "motion": "bends HSe₂O₈ groups"}, {"frequency_cm-1": 390, "symmetry": "Bu (⊥ b)", "relative_intensity": 3, "raman_active": false, "kinetic_energy": "O 75%, Se 24%", "motion": "bends HSe₂O₈ groups"}, {"frequency_cm-1": 390, "symmetry": "Au (∥ b)", "relative_intensity": 5, "raman_active": false, "kinetic_energy": "O 75%, Se 24%", "motion": "bends HSe₂O₈ groups"}, {"frequency_cm-1": 401, "symmetry": "Ag", "relative_intensity": null, "raman_active": true, "kinetic_energy": "O 77%, Se 23%", "motion": "bends HSe₂O₈ groups"}, {"frequency_cm-1": 402, "symmetry": "Bg", "relative_intensity": null, "raman_active": true, "kinetic_energy": "O 76%, Se 23%", "motion": "bends HSe₂O₈ groups"}, {"frequency_cm-1": 404, "symmetry": "Au (∥ b)", "relative_intensity": 0, "raman_active": false, "kinetic_energy": "O 78%, Se 20%", "motion": "bends HSe₂O₈ groups"}, {"frequency_cm-1": 423, "symmetry": "Bg", "relative_intensity": null, "raman_active": true, "kinetic_energy": "O 79%, Se 20%", "motion": "bends HSe₂O₈ groups"}, {"frequency_cm-1": 429, "symmetry": "Ag", "relative_intensity": null, "raman_active": true, "kinetic_energy": "O 81%, Se 19%", "motion": "bends HSe₂O₈ groups"}, {"frequency_cm-1": 432, "symmetry": "Bu (⊥ b)", "relative_intensity": 2, "raman_active": false, "kinetic_energy": "O 84%", "motion": "bends HSe₂O₈ groups"}, {"frequency_cm-1": 460, "symmetry": "Au (∥ b)", "relative_intensity": 8, "raman_active": false, "kinetic_energy": "O 88%", "motion": "bends HSe₂O₈ groups"}, {"frequency_cm-1": 623, "symmetry": "Bg", "relative_intensity": null, "raman_active": true, "kinetic_energy": "O 95%", "motion": "stretches O–H symmetrically"}, {"frequency_cm-1": 626, "symmetry": "Ag", "relative_intensity": null, "raman_active": true, "kinetic_energy": "O 95%", "motion": "stretches O–H symmetrically"}, {"frequency_cm-1": 788, "symmetry": "Bg", "relative_intensity": null, "raman_active": true, "kinetic_energy": "O 89%", "motion": "stretches Se–O"}, {"frequency_cm-1": 788, "symmetry": "Ag", "relative_intensity": null, "raman_active": true, "kinetic_energy": "O 89%", "motion": "stretches Se–O"}, {"frequency_cm-1": 810, "symmetry": "Bu (⊥ b)", "relative_intensity": 2, "raman_active": false, "kinetic_energy": "O 89%", "motion": "stretches Se–O"}, {"frequency_cm-1": 813, "symmetry": "Au (∥ b)", "relative_intensity": 4, "raman_active": false, "kinetic_energy": "O 91%", "motion": "stretches Se–O"}, {"frequency_cm-1": 870, "symmetry": "Bg", "relative_intensity": null, "raman_active": true, "kinetic_energy": "O 93%", "motion": "stretches Se–O symmetrically"}, {"frequency_cm-1": 874, "symmetry": "Ag", "relative_intensity": null, "raman_active": true, "kinetic_energy": "O 93%", "motion": "stretches Se–O symmetrically"}, {"frequency_cm-1": 892, "symmetry": "Ag", "relative_intensity": null, "raman_active": true, "kinetic_energy": "O 78%, Se 22%", "motion": "stretches Se–O antisymmetrically"}, {"frequency_cm-1": 899, "symmetry": "Bu (⊥ b)", "relative_intensity": 17, "raman_active": false, "kinetic_energy": "O 78%, Se 22%", "motion": "stretches Se–O antisymmetrically"}, {"frequency_cm-1": 902, "symmetry": "Bg", "relative_intensity": null, "raman_active": true, "kinetic_energy": "O 78%, Se 22%", "motion": "stretches Se–O antisymmetrically"}, {"frequency_cm-1": 907, "symmetry": "Au (∥ b)", "relative_intensity": 21, "raman_active": false, "kinetic_energy": "O 77%, Se 23%", "motion": "stretches Se–O antisymmetrically"}, {"frequency_cm-1": 909, "symmetry": "Bu (⊥ b)", "relative_intensity": 5, "raman_active": false, "kinetic_energy": "O 77%, Se 22%", "motion": "stretches Se–O antisymmetrically"}, {"frequency_cm-1": 910, "symmetry": "Ag", "relative_intensity": null, "raman_active": true, "kinetic_energy": "O 77%, Se 23%", "motion": "stretches Se–O antisymmetrically"}, {"frequency_cm-1": 915, "symmetry": "Bg", "relative_intensity": null, "raman_active": true, "kinetic_energy": "O 78%, Se 22%", "motion": "stretches Se–O antisymmetrically"}, {"frequency_cm-1": 936, "symmetry": "Au (∥ b)", "relative_intensity": 0, "raman_active": false, "kinetic_energy": "O 77%, Se 21%", "motion": "stretches Se–O antisymmetrically"}, {"frequency_cm-1": 945, "symmetry": "Bu (⊥ b)", "relative_intensity": 3, "raman_active": false, "kinetic_energy": "O 66%, H 17%, Se 16%", "motion": "stretches Se–O symmetrically"}, {"frequency_cm-1": 978, "symmetry": "Au (∥ b)", "relative_intensity": 16, "raman_active": false, "kinetic_energy": "O 58%, H 24%, Se 18%", "motion": "stretches Se–O"}, {"frequency_cm-1": 1187, "symmetry": "Bu (⊥ b)", "relative_intensity": 2, "raman_active": false, "kinetic_energy": "H 97%", "motion": "bends HSe₂O₈ groups"}, {"frequency_cm-1": 1194, "symmetry": "Au (∥ b)", "relative_intensity": 0, "raman_active": false, "kinetic_energy": "H 96%", "motion": "bends HSe₂O₈ groups"}, {"frequency_cm-1": 1611, "symmetry": "Bu (⊥ b)", "relative_intensity": 4, "raman_active": false, "kinetic_energy": "H 97%", "motion": "bends HSe₂O₈ groups"}, {"frequency_cm-1": 1612, "symmetry": "Au (∥ b)", "relative_intensity": 1, "raman_active": false, "kinetic_energy": "H 97%", "motion": "bends HSe₂O₈ groups"}]}}, "structure": {"cell": {"a": 14.928, "b": 5.904, "c": 10.088, "beta": 103.78}, "sites": [["K", "4e", 0, 0.2391, 0.25], ["K", "8f", 0.1947, 0.2662, 0.6518], ["H", "4a", 0, 0, 0], ["Se", "8f", 0.1166, 0.2293, 0.9612], ["O", "8f", 0.0015, 0.1739, 0.9364], ["O", "8f", 0.1287, 0.4624, 0.8808], ["O", "8f", 0.155, 0.2506, 0.1267], ["O", "8f", 0.1592, 0.0082, 0.9001]], "relaxed_in": "r²SCAN", "starting_structure": "a measured one from the Crystallography Open Database"}, "ground_state": {"method": "r²SCAN", "program": "dft", "energy_above_hull_meV_per_atom": 0, "magnetic_order": "none"}, "notes_on_the_results": {"notes": ["The mode at 613i cm⁻¹ would give the strongest line if its frequency were real. No line or strength counts as a value, since the structure is unstable.", "The Born charges, as means over directions and each element's atoms, are 1.24 for K, 0.95 for H, 3.05 for Se and −1.34 for O. A line's dipole needn't follow from the mean Born charges, since their principal values run from −0.01 to 2.59 for H and from −2.54 to −0.85 for O.", "An imaginary frequency means that in r²SCAN the crystal would distort along that vibration. Moving the atoms along the vibration at 613i cm⁻¹ would lower the space group to Cc.", "A proton lies in a short hydrogen bond, which harmonic vibrations describe poorly."]}, "run_times": {"this_property": ["r²SCAN DFPT Γ-point phonons, permittivity and Born charges with their ground state (28 atoms, 24 k-points, further k-points of its own for the field's response): 71 s on 16 vCPUs (AMD EPYC)."]}}